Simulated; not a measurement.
{"material": "amorphous Ge₅₀Se₅₀", "family": "infrared chalcogenide glasses", "design": {"base": "Ge", "second": "Se", "second_percent": 50, "third": null, "third_percent": 0, "fourth": null, "fourth_percent": 0}, "nominal_atomic_percent": {"Ge": 50.0, "Se": 50.0}, "method": "One cell of this glass, which learned potentials quenched from the melt and DFT then relaxed. One cell's values scatter about the glass's. The melts were cooled under a load, which was chosen to bring six trial glasses near their measured densities. So fast a quench leaves more disorder than a real glass has, and the composition may really crystallise or unmix. VASP then calculated the cells in r²SCAN+rVV10 at one k-point, without spin. A cell counts as relaxed if no force is over 0.15 eV/Å. A learned potential proposes how the ions follow a strain or a field, and directions in which it slides are pinned. That can leave one cell's modulus a fifth too high. The moduli are Voigt's averages, an upper bound. Neighbours are counted within 0.4 Å of the sum of their covalent radii but not across four-membered rings, and their means are over the atoms. The mean bond length averages each kind of bond's median. The formation energy is from the elements' crystals and molecules, whose runs had their own cutoff and k-meshes, with no correction. The electrons' responses are plain r²SCAN's. The spectrum is of independent electrons on a finer mesh, with the empty bands raised by HSE06's shift. Tauc's line is fitted where α is 100,000 to 400,000 per cm. The index is at 1550 nm, from that spectrum alone. The index leaves out the defects' absorption, below the Tauc gap or under 0.25 eV in r²SCAN. A nearly gapless cell's index can be a fifth from the others'.", "check_against_measurements": {"summary": "Against measurements on chalcogenide films and glasses, this method's mean error, and its root-mean-square error in a change, were: density 3% low and 4% (32 cases, and 1 with no value); Young's modulus 14% low and 20% (32 cases); index 7% high and 11% (18 cases); dielectric constant κ 4% high and 24% (8 cases, and 2 with no value); Tauc gap 22% low and 29% (27 cases). Over amorphous materials of all sorts, they were 1% high and 2% for 50 bond lengths, and 1% high and 13% for 53 coordination numbers. Between like materials the Tauc gap did no better than predicting no change. There were too few cases to judge dielectric constant κ. No formation energy or thermal conductivity was compared.", "properties": {"density": {"bar": "met", "least_change_taken_as_resolved": "10%"}, "Young's modulus": {"bar": "missed, with an error in a change of 20%, against a bar of 13% and 44% for predicting no change", "least_change_taken_as_resolved": "22%"}, "refractive index": {"bar": "missed, with an error in a change of 11%, against a bar of 3.5% and 22% for predicting no change", "least_change_taken_as_resolved": "13%"}, "mean bond length": {"bar": "missed, with an error in a change of 2.7% among films, against a bar of 2% and 22% for predicting no change", "least_change_taken_as_resolved": "4%"}, "mean coordination number": {"bar": "missed, with an error in a change of 13% (15% among films), against a bar of 10% and 69% for predicting no change", "least_change_taken_as_resolved": "17%"}}, "failed": {"Tauc gap, between like materials": "an error in a change of 29%, against a bar of 9% and 24% for predicting no change"}}, "atoms_in_the_cell": {"Ge": 50, "Se": 50}, "density_g_per_cm3": 4.76, "youngs_modulus_gpa": 28.1, "mean_coordination": 3.0, "mean_bond_length_angstrom": 2.485, "formation_energy_ev_per_atom": -0.116, "static_dielectric_constant": 18.438, "refractive_index": 3.566, "tauc_gap_ev": 0.777, "bulk_modulus_gpa": 22.277, "shear_modulus_gpa": 10.893, "electronic_dielectric_constant": 10.686, "hse06_gap_between_levels_at_gamma_ev": 0.81, "failures": [], "structure_from_the_learned_potential": {"cubic_cell_side_angstrom": 13.802, "positions_angstrom": {"Ge": [[2.228, 11.979, 9.669], [9.101, 6.322, 11.459], [11.84, 6.81, 4.593], [7.668, 9.456, 6.7], [4.556, 11.905, 0.123], [7.05, 9.769, 13.255], [4.778, 9.186, 3.05], [3.31, 4.326, 6.287], [0.449, 3.19, 0.348], [8.819, 11.223, 12.202], [5.459, 1.728, 4.868], [8.371, 0.729, 2.624], [9.771, 12.911, 0.076], [11.969, 6.378, 0.446], [2.208, 2.425, 4.121], [5.77, 3.797, 6.739], [7.213, 4.781, 4.916], [0.05, 3.651, 7.484], [13.589, 11.267, 12.095], [6.081, 2.665, 10.353], [3.42, 4.824, 13.136], [7.385, 4.857, 2.349], [6.155, 13.411, 12.607], [10.282, 3.385, 5.948], [4.481, 0.849, 1.678], [3.387, 1.038, 8.334], [0.458, 7.43, 0.838], [3.05, 12.249, 4.107], [3.935, 10.438, 6.94], [12.131, 13.758, 13.448], [0.115, 0.658, 10.676], [13.152, 6.171, 7.052], [11.861, 12.66, 3.403], [9.031, 4.434, 9.718], [7.08, 7.483, 0.365], [10.45, 2.829, 8.355], [8.651, 13.684, 6.743], [0.679, 7.128, 12.175], [6.945, 5.154, 8.476], [10.505, 6.122, 2.461], [1.114, 9.561, 4.205], [6.563, 7.358, 7.426], [3.278, 8.626, 13.448], [11.893, 8.761, 9.437], [0.058, 9.117, 10.889], [3.019, 6.75, 7.025], [13.588, 4.948, 11.193], [12.179, 2.947, 4.417], [10.654, 10.687, 6.568], [9.712, 9.719, 10.328]], "Se": [[11.508, 6.451, 8.91], [8.595, 1.885, 5.301], [9.708, 0.67, 8.821], [7.518, 5.459, 13.045], [13.224, 4.891, 3.536], [2.523, 10.262, 2.324], [5.219, 4.857, 10.149], [9.489, 12.194, 2.393], [12.657, 9.955, 7.5], [6.123, 1.749, 8.105], [10.788, 7.69, 12.569], [4.951, 10.042, 12.101], [13.651, 1.814, 5.939], [1.707, 5.265, 1.152], [0.913, 11.629, 5.289], [6.083, 10.883, 5.752], [8.234, 2.812, 11.283], [9.649, 3.916, 2.315], [4.532, 8.229, 8.362], [1.179, 6.811, 8.525], [3.031, 6.87, 11.651], [5.93, 6.847, 5.188], [3.3, 0.802, 5.781], [9.455, 9.25, 5.117], [8.923, 10.954, 8.321], [1.676, 9.744, 9.244], [2.203, 0.227, 2.537], [2.301, 3.511, 8.388], [1.899, 12.476, 11.99], [2.614, 7.817, 4.87], [4.705, 1.352, 11.738], [0.86, 13.54, 8.481], [12.872, 11.498, 0.507], [4.412, 12.131, 8.824], [11.834, 1.294, 2.732], [4.54, 3.054, 2.968], [6.08, 13.589, 3.416], [12.103, 4.212, 13.097], [12.781, 8.85, 3.454], [7.424, 12.52, 10.777], [6.373, 10.848, 1.537], [8.274, 7.374, 2.446], [12.008, 12.753, 10.992], [4.8, 7.266, 1.211], [9.258, 5.514, 6.017], [7.905, 8.142, 10.404], [12.617, 2.793, 9.441], [7.951, 0.777, 0.012], [1.668, 3.391, 11.91], [11.025, 12.907, 5.837]]}}, "structure_relaxed_by_dft": {"cubic_cell_side_angstrom": 13.829, "positions_angstrom": {"Ge": [[2.24, 12.052, 9.775], [9.112, 6.338, 11.505], [11.702, 6.794, 4.569], [7.703, 9.501, 6.834], [4.503, 11.896, 0.039], [7.074, 9.818, 13.317], [4.691, 9.285, 3.033], [3.358, 4.334, 6.198], [0.502, 3.149, 0.17], [8.863, 11.25, 12.261], [5.442, 1.782, 4.844], [8.473, 0.694, 2.708], [9.764, 12.928, 0.125], [12.05, 6.314, 0.42], [2.157, 2.457, 4.25], [5.828, 3.787, 6.67], [7.22, 4.871, 4.835], [0.033, 3.683, 7.448], [13.609, 11.376, 12.158], [6.093, 2.633, 10.348], [3.487, 4.838, 13.164], [7.358, 4.874, 2.285], [6.168, 13.416, 12.644], [10.287, 3.345, 5.923], [4.542, 0.774, 1.746], [3.415, 1.061, 8.326], [0.499, 7.386, 0.93], [3.063, 12.226, 4.087], [3.895, 10.441, 6.997], [12.141, 13.785, 13.606], [0.091, 0.74, 10.648], [13.182, 6.269, 6.978], [11.88, 12.553, 3.46], [9.061, 4.464, 9.755], [7.065, 7.536, 0.364], [10.445, 2.82, 8.342], [8.651, 13.648, 6.729], [0.702, 7.076, 12.278], [6.977, 5.137, 8.484], [10.517, 6.049, 2.373], [1.018, 9.619, 4.184], [6.596, 7.363, 7.471], [3.301, 8.709, 13.41], [11.975, 8.806, 9.547], [0.075, 9.158, 11.07], [2.98, 6.764, 6.899], [13.729, 5.006, 11.006], [12.165, 2.911, 4.367], [10.746, 10.697, 6.697], [9.797, 9.733, 10.427]], "Se": [[11.504, 6.568, 8.877], [8.591, 1.837, 5.306], [9.644, 0.673, 8.797], [7.363, 5.541, 12.956], [13.168, 4.877, 3.499], [2.402, 10.3, 2.279], [5.174, 4.794, 10.104], [9.479, 12.121, 2.435], [12.769, 10.043, 7.649], [6.106, 1.708, 8.094], [10.723, 7.723, 12.671], [5.041, 10.068, 12.058], [13.754, 1.828, 5.843], [1.717, 5.185, 1.166], [0.955, 11.656, 5.355], [6.074, 10.872, 5.865], [8.254, 2.803, 11.292], [9.602, 3.838, 2.252], [4.502, 8.176, 8.32], [1.191, 6.895, 8.454], [3.082, 6.895, 11.711], [5.998, 6.938, 5.185], [3.319, 0.731, 5.793], [9.511, 9.282, 5.249], [9.006, 11.014, 8.412], [1.851, 9.762, 9.591], [2.207, 0.232, 2.566], [2.313, 3.527, 8.303], [1.885, 12.668, 12.081], [2.486, 7.774, 4.734], [4.714, 1.314, 11.748], [0.82, 13.504, 8.52], [12.816, 11.43, 0.53], [4.416, 12.155, 8.857], [11.827, 1.196, 2.756], [4.624, 3.046, 2.868], [6.166, 13.603, 3.566], [12.212, 4.23, 12.982], [12.649, 8.984, 3.587], [7.502, 12.592, 10.83], [6.318, 10.913, 1.543], [8.333, 7.396, 2.393], [11.992, 12.869, 11.102], [4.778, 7.369, 1.22], [9.298, 5.514, 5.967], [7.96, 8.189, 10.444], [12.613, 2.692, 9.36], [7.924, 0.758, 0.089], [1.837, 3.449, 11.818], [11.107, 12.904, 5.887]]}}, "run_times": ["melt and quench on a learned NEP in LAMMPS, and an anneal on PET-MAD-S 1.6, 6 runs (100 atoms): 1,397 to 1,467 s each on 4 vCPUs (AMD EPYC).", "r²SCAN+rVV10 relaxation in VASP, 6 runs (100 atoms): 383 to 1,181 s each on 16 vCPUs (AMD EPYC, Intel Xeon).", "r²SCAN response to a field in VASP, 4 runs (100 atoms): 1,326 to 2,323 s each on 16 vCPUs (AMD EPYC, Intel Xeon).", "r²SCAN+rVV10 force constants in VASP, 4 runs (100 atoms): 348 to 622 s each on 16 vCPUs (AMD EPYC, Intel Xeon).", "r²SCAN+rVV10 elastic constants in VASP, 6 runs (100 atoms): 581 to 1,309 s each on 16 vCPUs (Intel Xeon).", "HSE06 levels in VASP, 4 runs (100 atoms): 147 to 205 s each on 16 vCPUs (AMD EPYC, Intel Xeon).", "r²SCAN optical spectrum in VASP, 4 runs (100 atoms): 354 to 462 s each on 16 vCPUs (AMD EPYC, Intel Xeon)."]}